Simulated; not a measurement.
{"formula": "Hg3BeSe4", "space_group": "I-42m", "property": "lattice thermal conductivity", "of": {"temperature_K": 300}, "method": {"name": "the phonons' Boltzmann equation with three-phonon, four-phonon and isotope scattering, and wave-like tunnelling between branches, on forces from r²SCAN+rVV10", "program": "The DFT code, phono3py 4.13 and FourPhonon 1.3, with our own scripts for the force constants", "known_error": "In our tests near 300 K, some in PBEsol, crystals that were too anharmonic for this method or had imaginary modes came out at 0.3 to 4 times the measured value."}, "notes": ["Hg and Be are ordered here on sites with like surroundings, over which a real sample may mix them at random. The conductivity is the ordered model's. Scattering by disorder is left out, so the disordered alloy's may be several times lower, above all where it mixes unlike masses.", "An element's sites are numbered in the order in which the structure lists them.", "Wavevectors q are in the reciprocal axes of the conventional cell.", "The values leave out spin–orbit coupling."], "caution": "Some of these results are doubtful; see the notes after them.", "structure": {"cell": {"a": 5.894, "c": 11.666}, "sites": [["Hg", "2a", 0, 0, 0], ["Hg", "4d", 0, 0.5, 0.25], ["Be", "2b", 0, 0, 0.5], ["Se", "8i", 0.2191, 0.2191, 0.3886]], "relaxed_in": "r²SCAN+rVV10", "starting_structure": "a calculated one from the Alexandria database"}, "values": {"conductivity_W_per_m_K": null}, "ground_state": {"method": "r²SCAN+rVV10", "program": "dft", "energy_above_hull_meV_per_atom": 38, "magnetic_order": "none"}, "notes_on_the_results": {"notes": ["The conductivity isn't settled, since at 300 K the calculated widths of its phonons are on average 9.4% of their frequencies, and we trust this perturbation theory only up to 8%. Without four-phonon scattering, whose calculated rates are unsure once they are so high, the mean width would be 6.1%. The fitted force constants give no imaginary phonon.", "The solution itself came to 0.38 W/(m K), as a mean over directions. That and the figures below may be far off, and count as no values. In our tests, crystals that were too anharmonic mostly came out at 0.4 to 0.9 times their measured conductivities, but CuI at 4 times. The force constants were fitted to the forces in 140 randomly displaced supercells, without the long-range forces of Born charges, for which the crystal's gap in r²SCAN+rVV10 is too narrow.", "By direction, the solution came to 0.41 W/(m K) in the plane of a and b, and 0.31 along c.", "The heat capacity is 1.53 MJ/(m³ K). In displacements as large as classical thermal motion's, the cubic forces are 25% of the harmonic ones. The strongest bonds set that figure, which says little of a loosely held atom. Over all the modes, most of which carry little heat, the phonons' widths are on average 9.4% of their frequencies, and would be 6.1% without four-phonon scattering. Four-phonon collisions make 51% of the scattering of those that carry the heat.", "Half of the heat is carried by phonons below 28 cm⁻¹, and nine tenths below 79, in a spectrum that reaches 466 and whose widest gap runs from 199 to 440. Half is carried by free paths of over 5.1 nm, in modes that hold 0.93% of the heat capacity. Half is carried by phonons that are faster than 1.1 km/s, and half by those that live longer than 3.1 ps. These medians follow whichever modes still carry the heat, so more scattering can raise them.", "By frequency, in steps of 20 cm⁻¹ from zero, the shares of the heat are 41, 17, 15, 18, 0, 0, 2, 1 and 2%, with 4% above 180. By branch, counted from the lowest at each wavevector, the first 6 carry 18, 22, 4, 2, 4 and 10%, and the other 18 together 39%.", "These are the 8 modes with the largest shares of the heat on this mesh of 1,210 wavevectors, each with its number of equivalent wavevectors, its frequency, speed and lifetime, and their joint share: branch 2 at q = (1/11, 0, 0), ×4, 10 cm⁻¹, 1.7 km/s, 60 ps, 8.6%; branch 1 at q = (1/11, 0, 0), ×4, 8 cm⁻¹, 1.5 km/s, 32 ps, 3.5%; branch 2 at q = (1/11, 1/11, 0), ×4, 12 cm⁻¹, 1.6 km/s, 31 ps, 3.4%; branch 1 at q = (1/11, 0, 1/5), ×8, 9 cm⁻¹, 1.0 km/s, 28 ps, 2.8%; branch 1 at q = (1/11, 1/11, 1/5), ×8, 12 cm⁻¹, 1.1 km/s, 27 ps, 2.4%; branch 1 at q = (1/11, 1/11, 0), ×4, 9 cm⁻¹, 1.1 km/s, 44 ps, 2.3%; branch 2 at q = (1/11, 0, 1/5), ×8, 13 cm⁻¹, 1.3 km/s, 13 ps, 2.2%; branch 9 at q = (2/11, 1/11, 2/5), ×16, 62 cm⁻¹, 1.9 km/s, 4.5 ps, 2.0%. The modes nearest Γ also stand for the longer waves that the mesh misses, so their shares, and those of the lowest frequencies, depend on the mesh. The four-phonon rates are sampled at random, so the lifetime and share of a mode that is scattered mostly that way can be far off.", "It would be 142% higher without four-phonon scattering, the same with one isotope of each element, and the same by relaxation times, which treat every collision as resisting the flow. The rise without four-phonon scattering is more than those collisions' share suggests, partly since it rests on modes with little other scattering, which are sampled coarsely. Tunnelling between modes gives 37% of it, or 0.14 W/(m K), which is left out of the shares of the heat above. Our own correction for the longest sound waves, which phono3py's mesh samples poorly, gives 8% of the conductivity. In grains of 100 nm, whose walls scatter every phonon, it is 0.34 W/(m K), or 89% as much. Of the heat in those grains, tunnelling aside, half is carried below 36 cm⁻¹ and nine tenths below 128, and the lowest three branches carry 38%. With the bulk crystal's tunnelling, the conductivity within such a grain is 0.37 W/(m K) along a, 0.37 along b and 0.29 along c. Tunnelling isn't calculated again for the mean values without four-phonon scattering, with one isotope of each element and in grains, but is held at 0.14 W/(m K).", "By the fitted force constants, the lowest optical mode at Γ is 18 cm⁻¹, moving the atoms mostly perpendicular to c, with 83% of its kinetic energy on Hg (45% on Hg1 and 38% on Hg2) and 17% on Se; and the lowest mode of the waves that double the cell, at the zone-boundary point q = (0, 0, 1), is 17 cm⁻¹, moving the atoms mostly perpendicular to c, with 83% of its kinetic energy on Hg (53% on Hg1 and 30% on Hg2) and 17% on Se. Under 40 cm⁻¹ the fit can be off by tens of cm⁻¹, and can hide a weak instability.", "At 300 K its phonons are strongly damped. Heat then also shifts their frequencies, which is left out, and can change the value by a third or more.", "A separate calculation of its harmonic spectrum, by frozen waves, found no imaginary mode at its own wavevectors.", "The remaining notes are on the crystal's structure and ground state.", "In r²SCAN+rVV10, a gap as narrow as this crystal's is often half the real one, or less."]}, "run_times": {"this_property": ["Drawing of randomly displaced supercells: 1 s on 4 vCPUs (Intel Xeon).", "r²SCAN+rVV10 single point, 144 runs: from 17 s (24 atoms, 45 k-points) to 88 s (40 atoms, 60 k-points) on 16 vCPUs, summing to 79 min.", "phono3py and FourPhonon, phonon Boltzmann transport with three-phonon scattering and randomly sampled four-phonon processes, after a fit of force constants to given forces (8 atoms, 1,210 three-phonon q-points): 2.1 min on 16 vCPUs (Intel Xeon).", "Together these used 22 vCPU-hours."]}}